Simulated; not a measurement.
{"formula": "Sr3(BO3)P", "space_group": "P6_3/mmc", "property": "point defect", "of": {"defect": "Be on B's site"}, "method": {"name": "HSE06 supercell at one k-point, with the atoms held where r²SCAN left them after a search in PBEsol, and corrected for its size", "program": "VASP 6.6.1, with our DFT code for the band gap and the permittivities, and pydefect 0.10.1 for the correction", "known_error": "Only two deep acceptors' levels were checked, which were 0.06 and 0.13 eV deeper than measured; it binds localised holes less deeply than our study in r²SCAN, by up to 2 eV in the widest gaps."}, "notes": ["Charges from +1 to −1 were calculated, in a supercell of 64 atoms whose images lie 10.5 Å apart. There, at one mean-value k-point, away from Γ, VASP relaxed seven defect structures with PBEsol, and then, with r²SCAN, the best at each charge that the defect held. A relaxation stops, often at its first step in the second functional, once it is predicted to gain under 4 meV more in the first or 8 meV in the second, and that gain is counted. One that runs out of steps may have up to 50 meV left. The size correction (after Kumagai and Oba) uses a static permittivity of 10.5 to 12.6 by axis.", "Only the nearest neighbours are listed, so longer bonds may be left out.", "The remaining notes are on the crystal's structure and ground state.", "The gap in r²SCAN is typically 20 to 30% too narrow, by our tests."], "caution": "Some of these results are doubtful; see the notes after them.", "structure": {"cell": {"a": 5.262, "c": 12.742}, "sites": [["Sr", "2b", 0, 0, 0.25], ["Sr", "4f", "1/3", "2/3", 0.6009], ["B", "2c", "1/3", "2/3", 0.25], ["P", "2a", 0, 0, 0], ["O", "6h", 0.4845, 0.969, 0.25]], "relaxed_in": "r²SCAN", "starting_structure": "a measured one from the Crystallography Open Database"}, "values": {"host_band_gap_eV": 2.91, "stable_charges": [0, -1], "further_charges_may_be_stable": true, "transition_levels": [{"charges": "0/-1", "above_valence_band_eV": null, "below_conduction_band_eV": null}]}, "ground_state": {"method": "r²SCAN", "program": "our DFT code", "energy_above_hull_meV_per_atom": 0, "magnetic_order": "none"}, "notes_on_the_results": {"notes": ["VASP then ran HSE06 on two of the defect's structures and on the perfect cell, with the atoms held. Those are the states that were stable in r²SCAN or might become so, and the hybrid hasn't tested any other charge. The valence-band top is the perfect cell's highest level, moved by r²SCAN's step from its k-point to the true top, and the gap of 2.9 eV is HSE06's by our DFT code.", "As the Fermi level rises through the gap, the defect's charge goes from 0 to −1. (0/−1) isn't settled: at a charge of 0, the study in r²SCAN, with self-interaction taken out, traps its hole, and the hybrid binds it less than that study does, and by under 0.6 eV if at all, on a structure from that study. It isn't known whether the defect can turn positive.", "Counting from the valence-band top, the study from r²SCAN's energies, in the same gap, has (0/−1) at 0.43 eV. That study's energy at a charge of 0 isn't plain r²SCAN's, whose self-interaction tends to spread a carrier. The trapped hole's energy is taken from its orbital, as calculated in the same structure without that carrier.", "At a charge of −1, it has 3 O at 1.52 Å, where B had 3 O at 1.38 Å.", "With self-interaction taken out, the study in r²SCAN traps a hole 0.43 eV from the valence-band top, at a charge of 0. Methods can differ by half an eV or more on such a carrier, even on one structure.", "These further numbers aren't settled. A state at a charge of 0 isn't counted, since a carrier is bound less than in r²SCAN with its self-interaction taken out. If it is counted, then by HSE06's own states, at 0 and −1, (0/−1) lies 0.06 eV above the valence-band top. The energy of so spread a hole depends on the cell. At its one k-point, the perfect crystal's highest filled level lies 0.18 eV below the valence-band top, and the hole gains up to 0.11 eV by exchange with itself.", "No starting structure put a second hole into the first one's distortion, so a state with two may lie lower than any here, which would deepen its level or add one.", "HSE06 often makes so wide a gap too narrow, by a few tenths of an eV or, in the widest, by over 2 eV, so levels may lie further from one edge or both than is given, and one just inside the true gap may be missed."]}, "run_times": {"this_property": ["Our DFT code, r²SCAN single point (16 atoms, 50 k-points): 11 s on 4 vCPUs (AMD EPYC).", "Our DFT code, HSE06 single point with band energies (16 atoms, 50 k-points, bands at 2 k-points): 55 s on 16 vCPUs (AMD EPYC).", "Our DFT code, r²SCAN single point with band energies (16 atoms, 108 k-points, bands at 4 k-points): 12 s on 4 vCPUs (AMD EPYC).", "Our DFT code, r²SCAN DFPT Γ-point phonons, permittivity and Born charges with their ground state (16 atoms, 75 k-points, further k-points of its own for the field's response): 39 s on 16 vCPUs (AMD EPYC).", "pydefect, finite-size charge corrections, 11 runs: 2 to 5 s each on 4 vCPUs, summing to 29 s.", "Its runs, timed or not, include those on the perfect crystal, and the semilocal search for the defect's structures."]}}